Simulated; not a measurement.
{"formula": "Ta2W5Mo", "space_group": "Pbam", "property": "electric field gradients and quadrupole couplings", "method": {"name": "r²SCAN", "program": "dft", "known_error": "In our tests on 74 crystals, 83 quadrupole couplings of various elements lay typically 10% from the measured ones, and within 25% four times in five, though small ones can be far off."}, "notes": ["The gradients are for atoms at rest. Vzz is the tensor's principal value of largest size. A coupling is the size of eQVzz/h, for the isotope's tabulated quadrupole moment Q (Stone, IAEA, INDC(NDS)-0833, 2021). A site's number counts its element's sites in the structure's order.", "Spin–orbit coupling is left out, which can move the gradients at and beside Ta and W. In our tests it moved some heavy elements' by next to nothing, and Bi's in Bi₂Se₃ by over half.", "We haven't compared a gradient at W1, W2 and W3 with measurement, so the known error doesn't cover it."], "caution": "Some of these results are doubtful; see the notes after them.", "structure": {"cell": {"a": 6.391, "b": 12.768, "c": 3.193}, "sites": [["Ta", "4g", 0.2474, 0.3757, 0], ["W", "2b", 0, 0, 0.5], ["W", "4g", 0.2488, 0.1252, 0], ["W", "4h", 0.002, 0.7505, 0.5], ["Mo", "2d", 0, 0.5, 0.5]], "relaxed_in": "r²SCAN", "starting_structure": "a calculated one from the Alexandria database"}, "values": {"sites": {"Ta": {"Vzz_1e21_V_per_m2": 3.5, "asymmetry": 0.71, "isotope": "181Ta", "quadrupole_coupling_size_MHz": 268, "highest_NQR_line_MHz": 54.5}, "W1": {"Vzz_1e21_V_per_m2": 5.3, "asymmetry": 0.63}, "W2": {"Vzz_1e21_V_per_m2": 4.25, "asymmetry": 0.97}, "W3": {"Vzz_1e21_V_per_m2": 4.99, "asymmetry": 0.96}, "Mo": {"Vzz_1e21_V_per_m2": 1.86, "asymmetry": 0.72, "Vzz_axis": "at 35° to its shortest bond (to Ta)", "isotope": "95Mo", "quadrupole_coupling_size_MHz": 0.987, "highest_NQR_line_MHz": 0.273}}}, "ground_state": {"method": "r²SCAN", "program": "dft", "energy_above_hull_meV_per_atom": 13, "magnetic_order": "none"}, "notes_on_the_results": {"notes": ["By Löwdin's projections, Mo's d orbitals hold 5.35 electrons, and dxy + dx²−y² − (dxz + dyz)/2 − dz² is −0.09, with z along the axis of Vzz. These counts move charge from anions to cations, so they compare only between sites with like neighbours, and to about 0.03 electron. A positive imbalance makes Vzz more positive, but uneven p orbitals, which aren't counted, often outweigh it.", "At Ta, W1, W2 and W3, a coarser mesh of k-points may change the gradient by up to a quarter, or by 0.04 × 10²¹ V/m² where it is small.", "Where the asymmetry is near 1, Vzz's sign and axis say little."]}, "run_times": {"this_property": ["r²SCAN single point with electric field gradients, 2 runs (16 atoms): 20 s (360 k-points) and 35 s (784 k-points) on 16 vCPUs (Intel Xeon).", "r²SCAN single point (16 atoms, 360 k-points): 27 s on 16 vCPUs (Intel Xeon).", "Together these used 22 vCPU-minutes."]}}